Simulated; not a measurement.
{"subject": "A step of wet etching: the Si–O bond of Si(CH₃)₃–OSi(OH)₃, attacked in water by water, with 3 further water molecules", "context": "The cluster is a free molecule that stands for one site of a silylated oxide or low-k film, with no lattice to hold it. The etchant is met in rinses and every aqueous bath. Clusters and etchants are crossed systematically, so this needn't be a workable etch, and one step's rate isn't a film's etch rate.", "cluster_smiles": "C[Si:1](C)(C)[O:2][Si](O)(O)O", "etchant_smiles": "[OH2:3]", "numbered_atoms": "1 is the centre, 2 leaves it, and 3 or an atom like it attacks. Protons on N, O, S and halogens are free to move, so the names are of the starting forms.", "total_charge": 0, "method": {"search": "A learned potential (OrbMol-v2), with a correction for the solvent that we fitted to DFT, searched at random for the complexes, intermediates and saddles, with protons passing directly or by way of the other molecules. It kept only paths on which the named etchant breaks the named bond, though a water may bind the centre too, and which leave the cluster's other bonds whole. So an attack by another of the molecules, on another bond or on a capping group may be faster. Most of that search ran on a quicker network that we taught to copy the potential, which then refined the lowest. All structures are closed shells, so no path by way of radicals, or of the solid's own electrons and holes, was searched.", "structures_and_vibrations": "B3LYP-D4 in PySCF, in a C-PCM continuum of water with SMD's radii (but at least 2 Å for metals), then converged the lowest candidates, followed each saddle downhill to both its ends by relaxations in short steps, and gave the vibrations, by differences of its forces. Its basis is def2-SVP on H to F, and def2-TZVP on heavier atoms without the main groups' f functions, with diffuse functions on N, chalcogens and halogens. Every structure, vibration and energy here is from DFT or beyond. ", "energies": "Final energies are single points by PySCF, in the def2-TZVPD basis with density fitting, in SMD's continuum of water at 25 °C, with SMD18's radii for Br and I and at least 2 Å for each metal. Elements past Kr have def2's scalar-relativistic core potentials, and there is no other relativity, no spin–orbit coupling and no counterpoise correction. The second continuum is C-PCM, with 1.2 times the van der Waals radii (1.32 Å for H, and at least 2.4 Å for metals) and no surface tensions. The values in a vacuum are on the same structures. There most ions with two or more negative charges don't bind their last electrons, which only the basis holds in. CCSD(T) is a composite estimate of its basis limit in a vacuum, with ωB97M-V's solvation energy added: Hartree–Fock in quadruple zeta, MP2's correlation extrapolated from triple and quadruple zeta (both by PySCF), and Psi4's DLPNO-CCSD(T) less its local MP2 in triple zeta, with its normal cut-offs, but for a tight one on pairs and looser ones on triples. The bases are jun-cc-pV(n+d)Z for H, B to F and Al to Cl, cc-pwCVnZ for the d block, and aug-cc-pwCVnZ less its highest diffuse shell for the heavier p block, with core potentials from Cu on. The d block's outer cores and the heavier p block's d shells are correlated, and other cores are frozen. On 14 small reactions of ours, the local approximation was 0.014 eV (0.6% of their mean size) from canonical CCSD(T) on average, and at most 0.04 eV (3%), and bound every complex a little too weakly.", "charges_and_bond_orders": "Charges, Wiberg's bond orders (both in intrinsic atomic orbitals) and frontier levels are ωB97M-V's in SMD. Atoms are numbered by their lines in that point's own structure, and angles are in degrees.", "free_energies": "A free energy adds to each method's energy the zero-point and thermal terms of a rigid rotor and harmonic oscillator, with Grimme's free-rotor entropy for soft modes, at 1 mol/L. Each state is the lowest arrangement that was found for it, with no symmetry number or entropy of conformers, so values are for one bond. Changes of conformer and of hydrogen bonds, the moves of protons away from an intermediate's centre or within the reactants' and products' complexes, and a metal's uptake of water are all taken to be fast.", "barriers_and_rates": "The barrier is the largest rise in free energy along the path, from the separate reactants, their complex, or any intermediate that is reached before that rise's top. B3LYP-D4, with estimated thermal terms, judges which minima off the path are so reached. But where such a minimum seemed deep enough to raise the barrier, and its way in lay within about 30 kJ/mol of that top, ωB97M-V at 25 °C settles it for all methods. Every method's barrier is along the path that is lowest by ωB97M-V, which needn't be its own lowest. Rates are Eyring's, with no tunnelling or recrossing. The continuum is that of pure water at 25 °C at every temperature, which is a rough stand-in for a hot or concentrated bath, and its own entropy is counted in the energy. Bringing molecules together costs a gas's entropy here, so a barrier from the separate reactants probably grows too fast with temperature, by roughly 15 kJ/mol in 100 K, and these rates give no reliable activation energy."}, "known_errors": "These calculations missed their check against measurements, in every method. On 31 measured rates of molecules in water, ωB97M-V's barriers are 13 kJ/mol (17%) off on average, which is over a hundredfold in rate. It orders 49 of 53 clearly different pairs of molecules' rates rightly, but its differences are about as far off as the measured ones are large. Against 19 etch rates of Si, Ge and their compounds, each taken as one site's barrier, it's 27 kJ/mol (30%) off, and orders only 16 of 21 clear pairs rightly, so it doesn't predict selectivities. Its 22 activation energies are 30 kJ/mol (51%) too low on average. No molecule tested an oxidation, fluoride's attack on Si, or any bond of Si or Ge but Si–O, and nothing tested HfO₂, ZrO₂, a low-k film or any III–V compound but AlN. For Si–O bonds, ωB97M-V's barriers are 13 kJ/mol (19%) too high on average for four methylsiloxanes with H₃O⁺ and OH⁻, but 30 (30%) too low against six etch rates of silica. In our own tests, three new searches in place of the one, with an earlier and less thorough way of following them up, moved 102 barriers by 4 kJ/mol (6%) on average, 13 of them by over 10, and by at most 26. Converging and vibrating the structures again in a triple-zeta basis on every atom moved 21 smaller cases' barriers by 1.2 kJ/mol (1.4%) on average, and by at most 4. The forces leave out the grid's response. Adding it, on a finer grid, moved 34 structures' free energies by 0.3 kJ/mol on average (0.4% of a typical barrier), and by at most 3.", "separate_reactants": {"about": "The zero of every level is the cluster alone at 1 mol/L, and the etchant together with its waters at 13.8 mol/L, which is pure water's 55.3 shared among such clusters, each in the continuum.", "cluster": {"centre": "Si2", "centre's_charge": 1.6, "centre's_neighbours": [{"atoms": "Si2–O5", "group": "O(Si), which leaves", "length_ang": 1.676, "bond_order": 0.69, "charge": -1.01, "hydrogen_bonds_accepted": 0}, {"atoms": "Si2–C1", "group": "CH₃", "length_ang": 1.861, "bond_order": 0.84, "charge": -0.91, "angle_from_the_leaving_atom": 106}, {"atoms": "Si2–C3", "group": "CH₃", "length_ang": 1.864, "bond_order": 0.83, "charge": -0.92, "angle_from_the_leaving_atom": 108}, {"atoms": "Si2–C4", "group": "CH₃", "length_ang": 1.864, "bond_order": 0.83, "charge": -0.92, "angle_from_the_leaving_atom": 108}], "highest_filled_eV": -10.325, "lowest_empty_eV": 0.655, "imaginary_modes_counted_as_real_per_cm": ["32i"]}, "etchant_with_its_waters": {"molecules": "4 H₂O", "highest_filled_eV": -11.552}}, "mechanism": "direct: no adduct of the new group was found to lie on the path", "lowest_path_found": [{"point": "the reactants' complex", "molecules": "Si₂C₃H₁₂O₄ + 4 H₂O", "free_energy_at_25_C_kJ_per_mol": {"ωB97M-V": 8.6, "PBE0-D3(BJ)": 3.2, "r²SCAN-D4": 2.6, "LC-ωPBE-D3(BJ)": 8.3, "CCSD(T)": 12.1, "ωB97M-V in C-PCM": 12.7}, "energy_without_thermal_terms_by_ωB97M-V_kJ_per_mol": -45.0, "centre": "Si2", "centre's_charge": 1.58, "centre's_neighbours": [{"atoms": "Si2–O5", "group": "O(Si), which leaves", "length_ang": 1.687, "bond_order": 0.68, "charge": -1.0, "hydrogen_bonds_accepted": 1}, {"atoms": "Si2–C1", "group": "CH₃", "length_ang": 1.864, "bond_order": 0.84, "charge": -0.91, "angle_from_the_leaving_atom": 108}, {"atoms": "Si2–C3", "group": "CH₃", "length_ang": 1.862, "bond_order": 0.83, "charge": -0.91, "angle_from_the_leaving_atom": 107}, {"atoms": "Si2–C4", "group": "CH₃", "length_ang": 1.861, "bond_order": 0.84, "charge": -0.91, "angle_from_the_leaving_atom": 106}], "imaginary_modes_counted_as_real_per_cm": ["8i"]}, {"point": "saddle 1", "what": "Between the two ends of its descents, Si2–O13 forms, Si2–O5 breaks, H26 moves from O10 to O12, H30 moves from O12 to O8 and H33 moves from O13 to O10.", "unstable_mode_per_cm": "76i", "that_mode_mostly_changes": ["Si2–O13"], "free_energy_at_25_C_kJ_per_mol": {"ωB97M-V": 144.5, "PBE0-D3(BJ)": 150.3, "r²SCAN-D4": 146.2, "LC-ωPBE-D3(BJ)": 149.2, "CCSD(T)": 156.4, "ωB97M-V in C-PCM": 157.7}, "energy_without_thermal_terms_by_ωB97M-V_kJ_per_mol": 91.8, "centre": "Si2", "centre's_charge": 1.52, "centre's_neighbours": [{"atoms": "Si2–O5", "group": "OH(Si), which leaves", "length_ang": 1.892, "bond_order": 0.43, "charge": -0.81, "hydrogen_bonds_accepted": 0}, {"atoms": "Si2–C1", "group": "CH₃", "length_ang": 1.864, "bond_order": 0.88, "charge": -0.88, "angle_from_the_leaving_atom": 95}, {"atoms": "Si2–C3", "group": "CH₃", "length_ang": 1.859, "bond_order": 0.88, "charge": -0.89, "angle_from_the_leaving_atom": 96}, {"atoms": "Si2–C4", "group": "CH₃", "length_ang": 1.863, "bond_order": 0.88, "charge": -0.87, "angle_from_the_leaving_atom": 97}, {"atoms": "Si2–O13", "group": "OH₂", "length_ang": 2.45, "bond_order": 0.16, "charge": -0.76, "hydrogen_bonds_accepted": 0, "angle_from_the_leaving_atom": 176}]}, {"point": "the products' complex", "molecules": "SiC₃H₁₀O + SiH₄O₄ + 3 H₂O", "free_energy_at_25_C_kJ_per_mol": {"ωB97M-V": 24.8, "PBE0-D3(BJ)": 20.1, "r²SCAN-D4": 17.8, "LC-ωPBE-D3(BJ)": 27.6, "CCSD(T)": 28.7, "ωB97M-V in C-PCM": 26.4}, "energy_without_thermal_terms_by_ωB97M-V_kJ_per_mol": -29.4, "centre": "Si2", "centre's_charge": 1.59, "centre's_neighbours": [{"atoms": "Si2–O5", "group": "OH(Si), which leaves", "length_ang": 4.65, "bond_order": 0, "charge": -0.94, "hydrogen_bonds_accepted": 0}, {"atoms": "Si2–C1", "group": "CH₃", "length_ang": 1.861, "bond_order": 0.85, "charge": -0.91}, {"atoms": "Si2–C3", "group": "CH₃", "length_ang": 1.864, "bond_order": 0.83, "charge": -0.91}, {"atoms": "Si2–C4", "group": "CH₃", "length_ang": 1.865, "bond_order": 0.83, "charge": -0.92}, {"atoms": "Si2–O12", "group": "OH", "length_ang": 1.69, "bond_order": 0.69, "charge": -0.85, "hydrogen_bonds_accepted": 2}]}], "barrier": {"at_25_C_kJ_per_mol": {"ωB97M-V": 144.5, "PBE0-D3(BJ)": 150.3, "r²SCAN-D4": 146.2, "LC-ωPBE-D3(BJ)": 149.2, "CCSD(T)": 156.4, "ωB97M-V in C-PCM": 157.7}, "range_over_the_methods_kJ_per_mol": 13.2, "that_range_as_percent_of_ωB97M-V's_barrier": 9, "by_ωB97M-V_it_runs": "from the separate reactants to saddle 1", "its_parts_by_ωB97M-V_kJ_per_mol": {"energy_in_a_vacuum": 129.7, "the_continuum": -37.9, "zero_point_energy": 7.9, "thermal_enthalpy": 0.8, "minus_T_times_entropy": 44.0}, "the_same_rise_by_the_structures'_B3LYP-D4_kJ_per_mol": 146.6}, "rates": [{"celsius": 25, "barrier_by_ωB97M-V_kJ_per_mol": 144.5, "log10_of_the_rate_per_second_in_pure_water": {"ωB97M-V": -12.5, "PBE0-D3(BJ)": -13.5, "r²SCAN-D4": -12.8, "LC-ωPBE-D3(BJ)": -13.3, "CCSD(T)": -14.6, "ωB97M-V in C-PCM": -14.8}}, {"celsius": 80, "barrier_by_ωB97M-V_kJ_per_mol": 153.4, "log10_of_the_rate_per_second_in_pure_water": {"ωB97M-V": -9.8, "PBE0-D3(BJ)": -10.7, "r²SCAN-D4": -10.1, "LC-ωPBE-D3(BJ)": -10.5, "CCSD(T)": -11.6, "ωB97M-V in C-PCM": -11.8}}, {"celsius": 160, "barrier_by_ωB97M-V_kJ_per_mol": 166.4, "log10_of_the_rate_per_second_in_pure_water": {"ωB97M-V": -7.1, "PBE0-D3(BJ)": -7.8, "r²SCAN-D4": -7.3, "LC-ωPBE-D3(BJ)": -7.7, "CCSD(T)": -8.6, "ωB97M-V in C-PCM": -8.7}}], "net_reaction": {"about": "That bond's reaction with the neutral reagent, between separate molecules in the continuum with no explicit water, each at 1 mol/L but for water, which is pure. Against eight measured equilibria, ωB97M-V's net reactions are 28 kJ/mol (109%) too favourable for the four in which HF replaces a borate's OH, and 6 (47%) off on average for the rest.", "smiles": "C[Si](C)(C)O[Si](O)(O)O + O >> C[Si](C)(C)O + O[Si](O)(O)O", "free_energy_at_25_C_kJ_per_mol": {"ωB97M-V": 5.7, "PBE0-D3(BJ)": 6.3, "r²SCAN-D4": 4.5, "LC-ωPBE-D3(BJ)": 8.5, "CCSD(T)": 6.8, "ωB97M-V in C-PCM": 5.8}, "energy_without_thermal_terms_by_ωB97M-V_kJ_per_mol": 23.9}, "other_saddles_or_held_points": {"about": "These are the structures' own B3LYP-D4 energies, with no thermal terms, above the reactants' complex. None is on the paths above.", "list": [{"between": ["the products' complex", "an adduct"], "is_a_saddle": true, "energy_kJ_per_mol": 147.9, "changing_bonds_ang": ["Si–O 2.27", "O–H 1.55", "O–H 1.03"]}, {"between": ["the products' complex", "an adduct"], "is_a_saddle": true, "energy_kJ_per_mol": 149.8, "changing_bonds_ang": ["Si–O 2.06", "O–H 1.21", "O–H 1.20"]}, {"between": ["the reactants' complex", "an adduct"], "is_a_saddle": true, "energy_kJ_per_mol": 149.8, "changing_bonds_ang": ["Si–O 1.83", "Si–O 1.94"]}]}, "starts_in_the_search": 8692, "series": ["Si–OSi(OH)₃, with OH or CH₃ on the centre, in which what changes is the number of CH₃ groups on the centre", "Si(CH₃)₃–OSi(OH)₃ with each etchant"], "structures_ang": {"the separate cluster": ["C 0.528 1.488 2.069", "Si 0.647 0.422 0.548", "C 1.447 1.340 -0.864", "C 1.530 -1.180 0.903", "O -0.928 0.057 0.106", "Si -1.859 -0.747 -0.932", "O -2.754 -1.910 -0.203", "O -0.844 -1.360 -2.069", "O -3.027 0.198 -1.583", "H 0.018 0.955 2.888", "H -0.031 2.415 1.860", "H 1.535 1.771 2.421", "H 0.890 2.262 -1.099", "H 1.481 0.718 -1.773", "H 2.481 1.623 -0.605", "H 1.024 -1.739 1.708", "H 1.561 -1.822 0.007", "H 2.569 -0.990 1.221", "H -2.290 -2.606 0.285", "H -1.220 -1.874 -2.798", "H -2.757 0.979 -2.088"], "the reactants' complex": ["C 2.306 -0.480 -2.295", "Si 0.842 -1.169 -1.369", "C 1.379 -2.041 0.186", "C -0.199 -2.271 -2.448", "O -0.150 0.115 -0.908", "Si -0.079 1.744 -0.744", "O -1.561 2.308 -0.390", "O 0.299 2.465 -2.169", "O 1.049 2.145 0.363", "O 1.079 0.766 2.657", "O -2.205 2.685 2.180", "O -1.566 0.117 2.869", "O -2.288 -1.001 0.517", "H 1.991 0.049 -3.210", "H 2.880 0.223 -1.668", "H 2.985 -1.297 -2.593", "H 2.035 -1.395 0.791", "H 1.938 -2.959 -0.060", "H 0.510 -2.325 0.802", "H -1.084 -2.637 -1.903", "H 0.383 -3.147 -2.780", "H -0.546 -1.731 -3.344", "H -1.797 2.476 0.564", "H 1.111 2.198 -2.624", "H 1.086 1.622 1.211", "H -1.616 -0.575 -0.059", "H 1.610 -0.042 2.583", "H -1.998 1.795 2.556", "H -1.590 3.294 2.618", "H 0.149 0.453 2.782", "H -1.928 -0.364 3.629", "H -3.140 -0.666 0.198", "H -1.885 -0.359 2.057"], "saddle 1": ["C 0.533 -1.450 -1.190", "Si 1.148 -0.468 0.272", "C 2.946 -0.667 0.699", "C 0.059 0.219 1.619", "O 1.366 1.142 -0.697", "Si 0.177 2.004 -1.639", "O 0.630 3.575 -1.506", "O -1.224 1.571 -1.103", "O 0.562 1.696 -3.204", "O -1.982 -2.664 0.919", "O -2.346 2.948 0.902", "O -2.810 -0.477 -0.521", "O 0.691 -2.569 1.448", "H -0.496 -1.176 -1.460", "H 1.181 -1.225 -2.052", "H 0.567 -2.532 -1.009", "H 3.117 -1.562 1.312", "H 3.553 -0.754 -0.217", "H 3.302 0.211 1.263", "H -0.984 -0.108 1.507", "H 0.080 1.318 1.608", "H 0.422 -0.125 2.599", "H 0.428 4.033 -0.677", "H 2.291 1.418 -0.828", "H 0.337 0.824 -3.560", "H -2.249 -1.866 0.395", "H -2.236 -3.421 0.369", "H -1.919 2.439 0.158", "H -1.917 2.607 1.700", "H -2.181 0.270 -0.740", "H -3.558 -0.051 -0.077", "H 0.795 -2.487 2.408", "H -0.285 -2.675 1.303"], "the products' complex": ["C 1.205 0.343 2.959", "Si 0.884 1.332 1.416", "C 2.344 2.390 0.944", "C -0.671 2.352 1.547", "O -2.635 0.033 -1.332", "Si -2.528 -1.472 -0.691", "O -2.125 -2.587 -1.817", "O -1.494 -1.479 0.579", "O -4.009 -1.949 -0.188", "O -0.146 0.642 -2.330", "O 1.928 -2.121 -0.576", "O 0.642 0.169 0.214", "O 0.359 -2.001 -2.793", "H 0.347 -0.305 3.200", "H 2.096 -0.296 2.839", "H 1.379 1.012 3.818", "H 2.528 3.160 1.712", "H 3.259 1.784 0.842", "H 2.164 2.905 -0.014", "H -1.538 1.715 1.787", "H -0.577 3.116 2.337", "H -0.881 2.870 0.596", "H -1.237 -2.473 -2.239", "H -0.698 -0.895 0.509", "H -4.419 -1.483 0.555", "H -1.814 0.396 -1.741", "H 0.146 1.330 -2.947", "H 1.669 -2.849 0.009", "H 0.991 -2.146 -2.040", "H 0.434 0.484 -0.701", "H 1.532 -1.313 -0.170", "H 0.748 -2.437 -3.566", "H 0.119 -0.228 -2.717"]}, "run_times": ["search by a learned potential (OrbMol-v2) plus a model of solvation (33 atoms): 937 s on 32 vCPUs (AMD EPYC).", "convergence of saddles, with the descents to their ends, by B3LYP-D4 in C-PCM water, in PySCF, 7 runs (33 atoms): 494 to 1,717 s each on 16 vCPUs (AMD EPYC, Intel Xeon).", "relaxation of the lowest candidates by B3LYP-D4 in C-PCM water, in PySCF, 2 runs (33 atoms): 395 to 479 s each on 16 vCPUs (AMD EPYC).", "vibrations by B3LYP-D4 in C-PCM water, in PySCF, 3 runs (33 atoms): 677 to 1,036 s each on 32 vCPUs (AMD EPYC).", "search by a learned potential (OrbMol-v2) plus a model of solvation, 3 runs (12 to 21 atoms): 20 to 305 s each on 16 vCPUs (AMD EPYC, Intel Xeon).", "relaxation of the lowest candidates by B3LYP-D4 in C-PCM water, in PySCF (21 atoms): 327 s on 8 vCPUs (AMD EPYC).", "vibrations by B3LYP-D4 in C-PCM water, in PySCF (21 atoms): 338 s on 16 vCPUs (AMD EPYC).", "relaxation of the lowest candidates by B3LYP-D4 in C-PCM water, in PySCF, 4 runs (3 to 15 atoms): 17 to 133 s each on 4 vCPUs (AMD EPYC).", "vibrations by B3LYP-D4 in C-PCM water, in PySCF, 4 runs (3 to 15 atoms): 7 to 264 s each on 4 vCPUs (AMD EPYC, Intel Xeon).", "search by a learned potential (OrbMol-v2) plus a model of solvation, 2 runs (3 to 9 atoms): 10 to 208 s each on 4 vCPUs (AMD EPYC).", "def2-TZVPD single points in PySCF, in four functionals in SMD water, and in ωB97M-V also in C-PCM and a vacuum, 3 runs (33 atoms): 791 to 913 s each on 8 vCPUs (AMD EPYC, Intel Xeon).", "def2-TZVPD single points in PySCF, in four functionals in SMD water, and in ωB97M-V also in C-PCM and a vacuum, 5 runs (3 to 21 atoms): 18 to 441 s each on 4 vCPUs (AMD EPYC, Intel Xeon)."]}